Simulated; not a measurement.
{"formula": "VRuRhGe", "space_group": "I-4m2", "property": "orbital make-up of the electronic states", "method": {"name": "r²SCAN, with Löwdin's projections of the states", "program": "our DFT code", "known_error": "In our tests on 61 crystals, our DFT code and VASP agreed within 0.05 eV on a centre and 1 point on a share nine times in ten, but another choice of orbitals often changes a share by 10 to 60% of itself, and typically moves a centre by 0.1 eV, or by 0.3 for an early metal's d and 0.7 for a metal's p."}, "notes": ["Our DFT code projects the states on free atoms' orbitals, made orthogonal by Löwdin's method, and our own script averages over energy, so counts and shares are approximate.", "A shell's centre is the mean energy of the middle 80% of its filled states, over all its element's atoms, and its marks are the means around their 10% and 90% points. Its count includes its share of the bonds, so a formally empty shell has one too.", "Energies are from the Fermi level, and states are counted down to −12 eV, or −17 for V 3d, Ge 4s and Ge 4p. A shell may have gaps between its marks, so its centre is a mean and needn't be a level. Weight in a distant band can pull a mark far out, and the centre too.", "Densities of states are of both spins, and are converged to about 5%, except beside narrow peaks and in dips. Those at the Fermi level are averaged over about 0.1 eV, so beside a steep edge they take in its tail.", "The rest of the states lies in shells that aren't named, such as most elements' outer s, or in no orbital, as between the atoms. Most metals' empty p shells aren't projected on, so their neighbours' counts and shares take in part of that weight."], "caution": "The crystal's structure or ground state is in some doubt; see the notes after the results.", "structure": {"cell": {"a": 3.971, "c": 6.885}, "sites": [["V", "2a", 0, 0, 0], ["Ru", "2c", 0, 0.5, 0.25], ["Rh", "2d", 0, 0.5, 0.75], ["Ge", "2b", 0, 0, 0.5]], "relaxed_in": "r²SCAN", "starting_structure": "a calculated one from the Alexandria database"}, "values": {"filled_shells": {"V 3d": {"electrons_per_atom": 3.8, "centre_eV": -2.49, "lower_mark_eV": -5.2, "upper_mark_eV": -0.3}, "Ru 4d": {"electrons_per_atom": 7.5, "centre_eV": -2.82, "lower_mark_eV": -5.4, "upper_mark_eV": -0.9}, "Rh 4d": {"electrons_per_atom": 8.3, "centre_eV": -3.34, "lower_mark_eV": -5.5, "upper_mark_eV": -1.2}, "Ge 4s": {"electrons_per_atom": 1.3, "centre_eV": -10.09, "lower_mark_eV": -11.1, "upper_mark_eV": -4.5}, "Ge 4p": {"electrons_per_atom": 2.9, "centre_eV": -4.66, "lower_mark_eV": -6.5, "upper_mark_eV": -1.5}}, "states_at_the_fermi_level_per_eV_per_atom": 0.56, "mean_states_per_eV_per_atom_in_ranges_from_the_fermi_level": {"−1.5 to 0 eV": 0.7, "−0.3 to 0 eV": 0.64, "0 to 0.3 eV": 0.47, "0 to 1.5 eV": 1.0}, "shares_at_the_fermi_level_percent": {"V 3d": 50, "Ru 4d": 20, "Rh 4d": 18, "Ge 4p": 7, "Ge 4s": 1, "the rest": 5}, "states_at_the_fermi_level_per_eV_per_atom_of_its_element": {"V 3d": 1.11, "Ru 4d": 0.44, "Rh 4d": 0.39, "Ge 4s": 0.019, "Ge 4p": 0.16}}, "ground_state": {"method": "r²SCAN", "program": "our DFT code", "energy_above_hull_meV_per_atom": 51, "magnetic_order": "ferromagnetic"}, "notes_on_the_results": {"notes": ["Within 1.5 eV of the Fermi level the density of states, per eV and atom and averaged over about 0.1 eV, is highest (1.51) at +1.15 eV. Within 1.5 eV of the Fermi level it is lowest (0.44) at +0.15 eV.", "The remaining notes are on the crystal's structure and ground state.", "DFT often gives a metal weak moments that the real one lacks, so this one's may not be real.", "In its magnetic order, a distortion shifts atoms by up to 0.10 Å, which is averaged out in the structure that is given."]}, "run_times": {"this_property": ["Our DFT code, r²SCAN single point with density of states (8 atoms, 405 k-points, 2,890-point k-mesh for the density of states, spin-polarised): 65 s on 16 vCPUs (AMD EPYC)."]}}